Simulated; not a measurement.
{"formula": "Fe3CoB4", "space_group": "Pm", "property": "orbital make-up of the electronic states", "method": {"name": "r²SCAN, with Löwdin's projections of the states", "program": "our DFT code", "known_error": "In our tests on 61 crystals, our DFT code and VASP agreed within 0.05 eV on a centre and 1 point on a share nine times in ten, but another choice of orbitals often changes a share by 10 to 60% of itself, and typically moves a centre by 0.1 eV, or by 0.3 for an early metal's d and 0.7 for a metal's p."}, "notes": ["Our DFT code projects the states on free atoms' orbitals, made orthogonal by Löwdin's method, and our own script averages over energy, so counts and shares are approximate.", "A shell's centre is the mean energy of the middle 80% of its filled states, over all its element's atoms, and its marks are the means around their 10% and 90% points. Its count includes its share of the bonds, so a formally empty shell has one too.", "Energies are from the Fermi level, and states are counted down to −12 eV, or −17 for B 2p. A shell may have gaps between its marks, so its centre is a mean and needn't be a level. Weight in a distant band can pull a mark far out, and the centre too.", "Densities of states are of both spins, and are converged to about 5%, except beside narrow peaks and in dips. Those at the Fermi level are averaged over about 0.1 eV, so beside a steep edge they take in its tail.", "The rest of the states lies in shells that aren't named, such as most elements' outer s, or in no orbital, as between the atoms. Most metals' empty p shells aren't projected on, so their neighbours' counts and shares take in part of that weight.", "The remaining notes are on the crystal's structure and ground state.", "r²SCAN puts the magnetic metals Cr, Fe and Co too low in energy beside many of their compounds, so one that has been made can seem unstable, most of all where that element is among its competing phases.", "r²SCAN can give a metal moments that are too large, or that the real one lacks, and can choose the wrong order."], "structure": {"cell": {"a": 4.012, "b": 2.949, "c": 5.389, "beta": 90.88}, "sites": [["Fe", "1a", 0, 0, 0], ["Fe", "1a", 0.2509, 0, 0.5112], ["Fe", "1b", 0.4905, 0.5, 0.8672], ["Co", "1b", 0.751, 0.5, 0.3609], ["B", "1a", 0.498, 0, 0.1586], ["B", "1a", 0.7544, 0, 0.6405], ["B", "1b", 0.2572, 0.5, 0.2259], ["B", "1b", 0.9825, 0.5, 0.715]], "relaxed_in": "r²SCAN", "starting_structure": "a calculated one from the Open Quantum Materials Database"}, "values": {"filled_shells": {"Fe 3d": {"electrons_per_atom": 6.7, "centre_eV": -3.07, "lower_mark_eV": -5.9, "upper_mark_eV": -0.8}, "Co 3d": {"electrons_per_atom": 7.8, "centre_eV": -2.4, "lower_mark_eV": -5.3, "upper_mark_eV": -0.6}, "B 2p": {"electrons_per_atom": 2.7, "centre_eV": -5.74, "lower_mark_eV": -10.2, "upper_mark_eV": -2.3}}, "states_at_the_fermi_level_per_eV_per_atom": 0.41, "mean_states_per_eV_per_atom_in_ranges_from_the_fermi_level": {"−1.5 to 0 eV": 0.64, "−0.3 to 0 eV": 0.49, "0 to 0.3 eV": 0.43, "0 to 1.5 eV": 0.53}, "shares_at_the_fermi_level_percent": {"Fe 3d": 61, "Co 3d": 22, "B 2p": 13, "the rest": 3}, "states_at_the_fermi_level_per_eV_per_atom_of_its_element": {"Fe 3d": 0.67, "Co 3d": 0.73, "B 2p": 0.11}}, "ground_state": {"method": "r²SCAN", "program": "our DFT code", "energy_above_hull_meV_per_atom": 30, "magnetic_order": "antiferromagnetic"}, "notes_on_the_results": {"notes": ["Within 1.5 eV of the Fermi level the density of states, per eV and atom and averaged over about 0.1 eV, is highest (0.82) at −1.40 eV. Within 1.5 eV of the Fermi level it is lowest (0.41) at the Fermi level."]}, "run_times": {"this_property": ["Our DFT code, r²SCAN single point with density of states (16 atoms, 432 k-points, 2,112-point k-mesh for the density of states, spin-polarised): 2.4 min on 16 vCPUs (AMD EPYC)."]}}